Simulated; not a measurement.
{"formula": "CsPbYBr6", "space_group": "P312", "property": "spin–orbit splittings at the band edges", "method": {"name": "r²SCAN with spin–orbit coupling", "program": "dft", "known_error": "In our tests on 11 semiconductors with no atom heavier than tellurium, r²SCAN's split-off energies were typically 5% under the measured ones (in Carrier and Wei, arXiv:cond-mat/0403409), while its gaps are usually too narrow, and its spin splittings have had only one test against measurement (Sakano et al., arXiv:1205.3005)."}, "notes": ["The bands, and so the gap, were made self-consistent with spin–orbit coupling, with no atom moved.", "Coordinates of k are in the reciprocal axes of the conventional cell.", "The remaining notes are on the crystal's structure and ground state.", "The gap of a halide in r²SCAN+rVV10 is typically 25 to 35% too narrow, by our tests.", "With spin–orbit coupling a gap in r²SCAN+rVV10 is usually too narrow, so it needn't be nearer the real one than the gap without."], "values": {"r²SCAN_gap_without_the_coupling_eV": 4.34, "r²SCAN_gap_with_the_coupling_eV": 3.43, "valence_top_at": "near k = (0.33, 0.33, 0.38)", "conduction_bottom_at": "near k = (0.33, 0.33, 0.23)", "valence_spin_splitting_meV": 81, "conduction_spin_splitting_meV": 320}, "structure": {"cell": {"a": 7.639, "c": 7.369}, "sites": [["Cs", "1a", 0, 0, 0], ["Pb", "1d", "1/3", "2/3", 0.5], ["Y", "1f", "2/3", "1/3", 0.5], ["Br", "6l", 0.3928, 0.0214, 0.7263]], "relaxed_in": "r²SCAN+rVV10", "starting_structure": "a calculated one from the Alexandria database"}, "ground_state": {"method": "r²SCAN+rVV10", "program": "dft", "energy_above_hull_meV_per_atom": 47, "magnetic_order": "none"}, "notes_on_the_results": {"notes": ["Without the coupling, neither edge is a threefold level that lies clear of the other bands, so no split-off energy is given.", "Spins at the valence edge: the band's two branches lie 81 meV apart, with their spins along [0 0 1]. The edge is a valley away from the k-points at which time reversal makes them meet, so it has no linear coefficient. Of such points the band comes nearest to the edge at L, 104 meV lower, near which its branches part by 2αk, with α of 0.31 eV Å roughly along [0 3 1], 0.17 along [2 1 0], and next to nothing at right angles to both.", "Spins at the conduction edge: the band's two branches lie 320 meV apart, with their spins along [0 0 1]. The edge is a valley away from the k-points at which time reversal makes them meet, so it has no linear coefficient. Of such points the band comes nearest to the edge at A, 145 meV higher, near which its branches part by 2αk, with α of 0.23 eV Å across [0 0 1] and 0.19 along it."]}, "run_times": {"this_property": ["r²SCAN single point, 2 runs (9 atoms): 6 s (3×3×3 k-mesh) and 9 s (5×5×5 k-mesh) on 4 vCPUs (AMD EPYC).", "r²SCAN single point with band energies, 2 runs (9 atoms, 3×3×3 k-mesh): 9 s (bands at 8 k-points) and 14 s (bands at 40 k-points) on 4 vCPUs (AMD EPYC).", "r²SCAN+SOC single point with band energies (9 atoms, 3×3×3 k-mesh, with a search for the band edges over many further k-points): 27 s on 16 vCPUs (AMD EPYC).", "Together these used 9.7 vCPU-minutes."]}}